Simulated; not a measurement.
{"formula": "La2Au", "space_group": "Pnma", "property": "relaxed structure and formation energy", "method": {"name": "r²SCAN", "program": "our DFT code", "known_error": "On alloys and other crystals with few anions or none in our tests, it missed measured formation enthalpies by 0.05 eV per atom and volumes by 1.5% on average."}, "notes": ["The values with spin–orbit coupling rest on a further run, with no atom moved. All the others leave it out. In our tests on six compounds, our DFT code and VASP differed by 0.01 eV per atom on average in the coupling's effect on the formation energy.", "The hull is built from a list of measured and predicted phases of these elements, in the same method. Most of those were relaxed by a learned potential and then loosely by DFT, which in a few left the potential's cell as it was.", "In our tests the cohesive energies of 22 transition metals missed by 0.4 eV per atom on average, and a compound carries its elements' errors in proportion.", "The states at the Fermi level are averaged over about 0.1 eV.", "A label such as La1 counts that element's sites, in the structure's order.", "The formation energy is relative to double hcp La and fcc Au.", "Our list of phases has no other structure of this formula, so none was compared."], "values": {"formation_energy_eV_per_atom": -0.632, "energy_above_hull_meV_per_atom": 0, "cohesive_energy_eV_per_atom": 4.39, "band_gap_eV": 0.0, "states_at_fermi_level_per_eV_per_atom": 0.89, "unenhanced_sommerfeld_coefficient_mJ_per_K2_per_mol_of_atoms": 2.1, "density_g_per_cm3": 8.59, "volume_Å3_per_atom": 30.61, "magnetic_order": "none", "formation_energy_with_spin_orbit_eV_per_atom": -0.66, "band_gap_with_spin_orbit_eV": 0.0, "states_at_fermi_level_with_spin_orbit_per_eV_per_atom": 0.88, "dimensions_of_bonding": 3, "is_polar": false, "nearest_neighbours_Å": {"La–Au": 3.05}, "neighbours": {"La1": "5 Au (1 at 3.09, 2 at 3.25 and 2 at 3.93 Å) and 7 La at 3.60 to 4.01 Å", "La2": "4 Au (1 at 3.05, 1 at 3.09 and 2 at 3.22 Å) and 7 La at 3.60 to 3.85 Å", "Au": "9 La (7 at 3.05 to 3.25 and 2 at 3.93 Å)"}, "lowest_mixture_of_other_formulas": [{"formula": "La7Au3", "space_group": "P6_3mc", "share_of_atoms": 0.833, "formation_energy_eV_per_atom": -0.563, "structure_is_from": "Alexandria"}, {"formula": "LaAu", "space_group": "Cmcm", "share_of_atoms": 0.167, "formation_energy_eV_per_atom": -0.9, "structure_is_from": "the Materials Project"}], "energy_above_that_mixture_meV_per_atom": -13}, "structure": {"cell": {"a": 7.463, "b": 5.173, "c": 9.514}, "sites": [["La", "4c", 0.0002, 0.25, 0.1722], ["La", "4c", 0.1501, 0.25, 0.5922], ["Au", "4c", 0.2416, 0.25, 0.9084]], "relaxed_in": "r²SCAN", "before_relaxation": {"source": "a calculated one from the Materials Project", "space_group": "Pnma", "cell": {"a": 7.462, "b": 5.178, "c": 9.489}, "sites": [["La", "4c", 0, 0.25, 0.1722], ["La", "4c", 0.1492, 0.25, 0.5928], ["Au", "4c", 0.2416, 0.25, 0.9091]]}}, "notes_on_the_results": {"notes": ["DFT reaches this structure both by itself and after a learned potential has taken the relaxation's first steps. No distortion of lower symmetry was looked for, except any that an order of spins or orbitals brings, so the crystal may be unstable against one.", "No lower state came from starting with parallel or opposed spins."]}, "run_times": {"relaxation_and_ground_state": ["Our DFT code, r²SCAN single point, 14 runs (12 atoms): from 9 s (90 k-points, light settings) to 2.7 min (90 k-points, spin-polarised, light settings) on 4 vCPUs (AMD EPYC), summing to 17 min.", "Our DFT code, r²SCAN single point, 3 runs (12 atoms): from 9 s (240 k-points) to 50 s (90 k-points, spin-polarised, light settings) on 16 vCPUs, summing to 92 s.", "Our DFT code, r²SCAN relaxation, 2 runs (12 atoms): 7 s (54 k-points, 2 steps) and 33 s (108 k-points, 7 steps) on 16 vCPUs (AMD EPYC).", "Our DFT code, r²SCAN single point with band energies (12 atoms, 120 k-points, bands at 135 k-points): 18 s on 16 vCPUs (AMD EPYC).", "Our DFT code, r²SCAN single point with density of states (12 atoms, 64 k-points, 512-point k-mesh for the density of states): 11 s on 16 vCPUs (AMD EPYC).", "Our DFT code, r²SCAN+SOC single point with density of states (12 atoms, 64 k-points, 512-point k-mesh for the density of states): 3.7 min on 16 vCPUs (AMD EPYC).", "Together these used 2.9 vCPU-hours."]}}